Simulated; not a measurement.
{"formula": "TiRhIrGe", "space_group": "I-4m2", "property": "orbital make-up of the electronic states", "method": {"name": "r²SCAN, with Löwdin's projections of the states", "program": "our DFT code", "known_error": "In our tests on 61 crystals, our DFT code and VASP agreed within 0.05 eV on a centre and 1 point on a share nine times in ten, but another choice of orbitals often changes a share by 10 to 60% of itself, and typically moves a centre by 0.1 eV, or by 0.3 for an early metal's d and 0.7 for a metal's p."}, "notes": ["Our DFT code projects the states on free atoms' orbitals, made orthogonal by Löwdin's method, and our own script averages over energy, so counts and shares are approximate.", "A shell's centre is the mean energy of the middle 80% of its filled states, over all its element's atoms, and its marks are the means around their 10% and 90% points. Its count includes its share of the bonds, so a formally empty shell has one too.", "Energies are from the Fermi level, and states are counted down to −12 eV, or −17 for Ti 3d, Ge 4s and Ge 4p. A shell may have gaps between its marks, so its centre is a mean and needn't be a level. Weight in a distant band can pull a mark far out, and the centre too.", "Densities of states are of both spins, and are converged to about 5%, except beside narrow peaks and in dips. Those at the Fermi level are averaged over about 0.1 eV, so beside a steep edge they take in its tail.", "The rest of the states lies in shells that aren't named, such as most elements' outer s, or in no orbital, as between the atoms. Most metals' empty p shells aren't projected on, so their neighbours' counts and shares take in part of that weight.", "These states are calculated without spin–orbit coupling, which would split Ir 5d."], "structure": {"cell": {"a": 3.969, "c": 7.226}, "sites": [["Ti", "2a", 0, 0, 0], ["Rh", "2c", 0, 0.5, 0.25], ["Ir", "2d", 0, 0.5, 0.75], ["Ge", "2b", 0, 0, 0.5]], "relaxed_in": "r²SCAN", "starting_structure": "a calculated one from the Alexandria database"}, "values": {"filled_shells": {"Ti 3d": {"electrons_per_atom": 2.8, "centre_eV": -3.14, "lower_mark_eV": -6.2, "upper_mark_eV": -0.9}, "Rh 4d": {"electrons_per_atom": 8.3, "centre_eV": -3.43, "lower_mark_eV": -5.8, "upper_mark_eV": -1.6}, "Ir 5d": {"electrons_per_atom": 8.0, "centre_eV": -3.71, "lower_mark_eV": -5.9, "upper_mark_eV": -1.7}, "Ge 4s": {"electrons_per_atom": 1.4, "centre_eV": -10.38, "lower_mark_eV": -11.5, "upper_mark_eV": -4.2}, "Ge 4p": {"electrons_per_atom": 3.0, "centre_eV": -5.0, "lower_mark_eV": -7.1, "upper_mark_eV": -1.6}}, "states_at_the_fermi_level_per_eV_per_atom": 0.18, "mean_states_per_eV_per_atom_in_ranges_from_the_fermi_level": {"−1.5 to 0 eV": 0.35, "−0.3 to 0 eV": 0.18, "0 to 0.3 eV": 0.4, "0 to 1.5 eV": 0.93}, "shares_at_the_fermi_level_percent": {"Ti 3d": 41, "Rh 4d": 23, "Ir 5d": 16, "Ge 4p": 14, "Ge 4s": 1, "the rest": 6}, "states_at_the_fermi_level_per_eV_per_atom_of_its_element": {"Ti 3d": 0.3, "Rh 4d": 0.17, "Ir 5d": 0.11, "Ge 4s": 0.004, "Ge 4p": 0.1}}, "ground_state": {"method": "r²SCAN", "program": "our DFT code", "energy_above_hull_meV_per_atom": 20, "magnetic_order": "none"}, "notes_on_the_results": {"notes": ["Within 1.5 eV of the Fermi level the density of states, per eV and atom and averaged over about 0.1 eV, is highest (1.66) at +1.00 eV. Within 1.5 eV of the Fermi level it is lowest (0.16) at −0.05 eV."]}, "run_times": {"this_property": ["Our DFT code, r²SCAN single point with density of states (4 atoms, 10×10×10 k-mesh, 19×19×19 k-mesh for the density of states): 43 s on 4 vCPUs (AMD EPYC)."]}}